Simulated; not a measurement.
{"formula": "Sc6PtGe2Se3", "space_group": "C2/m", "property": "magnetic ground state among collinear orders", "method": {"name": "r²SCAN", "program": "dft", "known_error": "On metals with no moment on V to Ni or in an f shell in our tests, it told rightly whether a magnet has a net moment or is an antiferromagnet in 4 of 7, gave moments to 7 of 18 that have no magnetic order, and made weak magnets' moments several times too large. Its competing phases and elements may have used any of our builds. Put on one zero, their energies agreed within 0.13 meV per atom in nine of ten, but about one magnetic run in fifty ended in another state."}, "notes": ["The moments are spins alone, and a site's is that within a sphere whose radius is about 0.4 of its atom's shortest bond.", "A label such as Sc1 counts that element's sites, in the structure's order.", "The values with spin–orbit coupling rest on a further run, with no atom moved and the spins started along c. All the others leave it out."], "caution": "Some of these results are doubtful; see the notes after them.", "structure": {"cell": {"a": 17.115, "b": 3.852, "c": 7.849, "beta": 105.55}, "sites": [["Sc", "4i", 0.1641, 0, 0.0887], ["Sc", "4i", 0.1702, 0, 0.5735], ["Sc", "4i", 0.4988, 0, 0.7578], ["Pt", "2a", 0, 0, 0], ["Ge", "4i", 0.3351, 0, 0.6703], ["Se", "2c", 0, 0, 0.5], ["Se", "4i", 0.332, 0, 0.169]], "relaxed_in": "r²SCAN", "starting_structure": "a calculated one from the Alexandria database"}, "values": {"magnetic_order": "ferromagnetic", "kind_of_order_is_decided_in_this_method": false, "net_moment_μB_per_formula_unit": 0.48, "magnetisation_T": 0.022, "site_moments_μB": {"Sc1": 0.04, "Sc3": 0.06}, "spin_polarisation_at_fermi_level_percent": -19, "with_spin_orbit": {"net_spin_moment_μB_per_formula_unit": 0.0}, "without_it_on_the_same_k_points": {"net_spin_moment_μB_per_formula_unit": 0.35}, "list_of_orders": [{"order": "parallel spins", "energy_meV_per_magnetic_atom": 0}, {"order": "no moments", "energy_meV_per_magnetic_atom": 3.4}]}, "ground_state": {"method": "r²SCAN", "program": "dft", "energy_above_hull_meV_per_atom": 88}, "notes_on_the_results": {"notes": ["By their coarse meshes of k-points, the list's energies can be several meV off.", "The polarisation is averaged over about 0.1 eV, and is negative since it favours the minority spin.", "The magnetic order is undecided, since the lowest states are too close to rank with confidence. One of them has no moments, and the values are for another. The pairs that Se bridges at over 140° are Sc–Se–Sc at 5.57 Å (179°) and 5.59 Å (180°). DFT often gives a metal weak moments that the real one lacks, so this one's may not be real.", "No state is clearly lower than this one, of those found from seven collinear starts. The list's distances and energies, per magnetic atom, are from rougher runs with fewer k-points, on the structure relaxed from parallel spins. With the full k-points, and relaxed only where that promised a gain, the best other state lies 1.0 meV per magnetic atom higher. One rougher run, whose opposed spins are slight within the atomic spheres, ended 0.6 meV per magnetic atom below parallel spins, and isn't counted among the other states. The atoms that count as magnetic here are 2/3 of the Sc.", "Its states at the Fermi level have no value with spin–orbit coupling, since the ground state and the further runs with it and without it don't all have the same net moment, which may or may not be the coupling's doing.", "The moments vanish in a run with spin–orbit coupling, so the magnetic order that is given may exist only without it."]}}